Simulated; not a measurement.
{"formula": "CeFeSi", "space_group": "P4/nmm", "property": "plasma frequency and Fermi velocity", "method": {"name": "r²SCAN", "program": "The DFT code and BoltzTraP2 26.3.1", "known_error": "In our tests on 28 metals, its plasma frequencies missed the measured ones by 13% in the median and were mostly too high, most of all in the magnets Fe and FeSn, at 1.7 and 2.6 times the measured."}, "notes": ["BoltzTraP2 interpolated the bands from 408 irreducible k-points. The sums over the Fermi surface are at 300 K, without spin–orbit coupling, averaged over magnetic domains. The plasma frequency is Drude's, unscreened. All electrons are taken to have one mean free path λ, which isn't calculated. Correlations that make electrons heavier are left out.", "These are the figures of the magnetic order that is given, and can change much with that order.", "Where Ce's 4f states lie at the Fermi level, their correlation can make the real velocity and plasma frequency far lower.", "The remaining notes are on the crystal's structure and ground state.", "A real form can lie above another if it is made at high pressure or temperature. DFT can also misrank two forms, as r²SCAN puts rutile above anatase, and hcp Co above bcc.", "r²SCAN leaves the 4f electron of trivalent Ce at the Fermi level, which can make an insulator a metal. A partly filled 4f shell has several states in r²SCAN, and a calculation can end in one that is up to 0.1 eV per atom above the lowest. r²SCAN puts the magnetic metals Cr, Fe and Co too low in energy beside many of their compounds, so one that has been made can seem unstable, most of all where that element is among its competing phases.", "r²SCAN can give a metal moments that are too large, or that the real one lacks, and can choose the wrong order."], "caution": "The crystal's structure or ground state is in some doubt; see the notes after the results.", "structure": {"origin_choice": 2, "cell": {"a": 4.106, "c": 6.709}, "sites": [["Ce", "2c", 0.25, 0.25, 0.315], ["Fe", "2a", 0.75, 0.25, 0], ["Si", "2c", 0.25, 0.25, 0.8278]], "relaxed_in": "r²SCAN", "starting_structure": "a calculated one from the Materials Project"}, "values": {"plasma_frequency_eV": 2.0, "rms_fermi_velocity_1e5_m_per_s": 1.76, "resistivity_times_mean_free_path_1e-16_ohm_m2": 24.3, "lowest_plasma_frequency_eV": 1.33, "highest_plasma_frequency_eV": 2.26, "resistivity_times_mean_free_path_along_best_axis_1e-16_ohm_m2": 18.1, "resistivity_times_mean_free_path_along_worst_axis_1e-16_ohm_m2": 76.4}, "ground_state": {"method": "r²SCAN", "program": "dft", "energy_above_hull_meV_per_atom": 29, "magnetic_order": "antiferromagnetic"}, "notes_on_the_results": {"notes": ["The plasma frequency is 2.26 eV in the ab plane and 1.33 along c, with a root mean square of 2.00. On their own k-mesh, these sums have 0.94 states per eV and atom at the Fermi level.", "The resistivity times λ is 18.1 × 10⁻¹⁶ Ω m² in the ab plane and 76.4 along c, with a harmonic mean of 24.3.", "The remaining notes are on the crystal's structure and ground state.", "Another structure of this formula, one from Alexandria in space group C2/m, lies 10 meV per atom below the crystal.", "In its magnetic order, a distortion strains the crystal by up to 0.5% and shifts atoms by up to 0.02 Å, which is averaged out in the structure that is given."]}, "run_times": {"this_property": ["r²SCAN single point with band energies, 5 runs (12 atoms, 392 k-points, spin-polarised): from 50 s (bands at 75 k-points) to 80 s (bands at 320 k-points) on 16 vCPUs (AMD EPYC), summing to 5.6 min.", "BoltzTraP2, band interpolation and Boltzmann transport, 3 runs (12 atoms, 20 bands): from 5 s (75 irreducible k-points) to 6 s (408 irreducible k-points) on 4 vCPUs (AMD EPYC), summing to 16 s.", "Together these used 90 vCPU-minutes."]}}